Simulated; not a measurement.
{"formula": "BiP3O9", "space_group": "C222_1", "property": "piezoelectric response", "method": {"name": "r²SCAN, from the Berry phases and stresses of strained cells, the Born charges and the vibrations at Γ, at 0 K", "program": "dft", "known_error": "In our tests of r²SCAN on three crystals like wurtzite, d₃₃ was 2 to 20% from the measured one, and a soft crystal's coefficients, or those whose electrons' and atoms' parts largely cancel, can be much further off."}, "notes": ["The coefficients are the independent ones of one domain, in Voigt's notation, with x along a and y in the plane of a and b. e is for a held strain, and d for a free crystal. Both change sign in the inverted crystal.", "The values leave out spin–orbit coupling.", "The remaining notes are on the crystal's structure and ground state.", "With spin–orbit coupling a gap in r²SCAN is usually too narrow, so it needn't be nearer the real one than the gap without."], "caution": "Some of these results are doubtful; see the notes after them.", "values": {"largest_longitudinal_e_C_per_m2": null, "largest_longitudinal_d_pC_per_N": null, "largest_shear_d_pC_per_N": null, "size_of_hydrostatic_d_pC_per_N": null, "largest_longitudinal_g_mV_m_per_N": null, "largest_thickness_coupling_k2_percent": null, "largest_shear_thickness_coupling_k2_percent": null, "largest_clamped_film_e31f_C_per_m2": null, "largest_harvesting_figure_GPa": null, "e_C_per_m2": null, "d_pC_per_N": null}, "structure": {"cell": {"a": 8.614, "b": 11.151, "c": 7.241}, "sites": [["Bi", "4a", 0.1401, 0, 0], ["P", "4a", 0.7451, 0, 0], ["P", "8c", 0.0101, 0.3246, 0.4542], ["O", "4b", 0, 0.378, 0.25], ["O", "8c", 0.0181, 0.1942, 0.041], ["O", "8c", 0.1336, 0.3914, 0.9511], ["O", "8c", 0.1562, 0.3713, 0.5387], ["O", "8c", 0.1616, 0.0238, 0.6711]], "relaxed_in": "r²SCAN", "starting_structure": "a calculated one from the Alexandria database"}, "ground_state": {"method": "r²SCAN", "program": "dft", "energy_above_hull_meV_per_atom": 6, "magnetic_order": "none"}, "notes_on_the_results": {"notes": ["No reliable coefficients were found. With the atoms free, the lowest eigenvalue of the elastic constants, which counts a shear's constant twice, is −62.1 GPa. That rests on the vibration at 22 cm⁻¹, a small error in which would change it greatly, so the calculation can't tell whether the crystal is mechanically stable. The lowest eigenvalue belongs to the strain ε₅, with x along a and y in the plane of a and b. What the strained cells gave in r²SCAN follows. Those numbers are for a cell that is held in this shape, and don't count as results. Elastic constants, with the atoms free and no field: C₁₁ = 116, C₁₂ = 58.2, C₁₃ = 34.5, C₂₂ = 134, C₂₃ = 22.3, C₃₃ = 138, C₄₄ = 12.7, C₅₅ = −31.1 and C₆₆ = 15.1 GPa. Piezoelectric stress coefficients, with x along a and y in the plane of a and b: e₁₄ = 0.10, e₂₅ = 0.17 and e₃₆ = 0.02 C/m².", "The lowest vibration at Γ, at 22 cm⁻¹, is too near zero to tell whether the crystal would distort.", "The remaining notes are on the crystal's structure and ground state.", "The crystal lies 6 meV per atom above another structure of this formula, a measured one (COD 2106720) in space group P2_1/c.", "Without spin–orbit coupling, a wide gap in r²SCAN of an oxide of Bi is typically within about 10% of the measured edge of absorption."]}, "run_times": {"this_property": ["r²SCAN DFPT Γ-point phonons, permittivity and Born charges with their ground state (26 atoms, 32 k-points, further k-points of its own for the field's response): 61 s on 16 vCPUs (Intel Xeon).", "r²SCAN single point with Berry-phase polarisation (26 atoms, 4×4×4 k-mesh): 31 s on 4 vCPUs (Intel Xeon).", "r²SCAN single point with Berry-phase polarisation, 6 runs (26 atoms, 4×4×4 k-mesh): 8 to 22 s each on 16 vCPUs, summing to 92 s.", "Together these used 43 vCPU-minutes."]}}